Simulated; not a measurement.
{"material": "amorphous Zr₄₂Ta₃₄La₂₄ oxide", "family": "amorphous high-κ oxides", "design": {"base": "Zr", "second": "La", "second_percent": 24, "third": "Ta", "third_percent": 34, "fourth": null, "fourth_percent": 0, "nitrogen": 0}, "nominal_atomic_percent": {"La": 7.87, "O": 67.21, "Ta": 11.15, "Zr": 13.77}, "method": "One cell of this glass, which learned potentials quenched from the melt and DFT then relaxed. One cell's values scatter about the glass's. Springs kept the hot anions from pairing. So fast a quench leaves more disorder than a real glass has, and the composition may really crystallise or unmix. VASP then calculated the cells in r²SCAN+rVV10 at one k-point, without spin. A cell counts as relaxed if no force is over 0.15 eV/Å. A learned potential proposes how the ions follow a strain or a field, and directions in which it slides are pinned. That can leave one cell's modulus a fifth too high. The moduli are Voigt's averages, an upper bound. Neighbours are counted within 1.32 times the cation's usual distance to its three nearest anions, and their means are over the cations. The mean bond length averages each kind of bond's median. The formation energy is from the elements' crystals and molecules, whose runs had their own cutoff and k-meshes, with no correction. The electrons' responses are plain r²SCAN's. The spectrum is of independent electrons on a finer mesh, with the empty bands raised by HSE06's shift. Tauc's line is fitted where α is 30,000 to 200,000 per cm, and no gap is given where it ends well below the cells' lowest transitions. The index is at 633 nm, from ε∞ in a finite field, with that spectrum's dispersion.", "check_against_measurements": {"summary": "Against measurements on dense films and bulk glasses of oxides and oxynitrides, this method's mean error, and its root-mean-square error in a change, were: density 1% low and 5% (45 cases); Young's modulus 18% low and 21% (29 cases); index 1% high and 3% (34 cases); dielectric constant κ 3% low and 37% (76 cases); Tauc gap 13% low and 23% (31 cases, and 1 with no value). Over amorphous materials of all sorts, they were 1% high and 2% for 50 bond lengths, and 1% high and 13% for 53 coordination numbers. No formation energy or thermal conductivity was compared.", "properties": {"density": {"bar": "met", "least_change_taken_as_resolved": "12%"}, "Young's modulus": {"bar": "missed, with an error in a change of 21% (23% among films), against a bar of 11% and 64% for predicting no change", "least_change_taken_as_resolved": "26%"}, "refractive index": {"bar": "missed, with an error in a change of 4.1% among films, against a bar of 3.5% and 19% for predicting no change", "least_change_taken_as_resolved": "7%"}, "dielectric constant κ": {"bar": "missed, with an error in a change of 37% (45% among films), against a bar of 15% and 90% for predicting no change", "least_change_taken_as_resolved": "57%"}, "Tauc gap": {"bar": "missed, with an error in a change of 23%, against a bar of 9% and 39% for predicting no change", "least_change_taken_as_resolved": "26%"}, "mean bond length": {"bar": "missed, with an error in a change of 2.7% among films, against a bar of 2% and 22% for predicting no change", "least_change_taken_as_resolved": "4%"}, "mean coordination number": {"bar": "missed, with an error in a change of 13% (15% among films), against a bar of 10% and 69% for predicting no change", "least_change_taken_as_resolved": "17%"}}}, "known_limit": "In the comparison with measurements, five of nine films with much La or Zr had a calculated κ of 1.6 to 1.8 times the measured one, though two of LaLuO₃ had a third too little. So a rise in κ that comes from adding either may not be real.", "atoms_in_the_cell": {"La": 8, "O": 70, "Ta": 12, "Zr": 14}, "density_g_per_cm3": 6.838, "youngs_modulus_gpa": 124.114, "mean_coordination": 6.824, "mean_bond_length_angstrom": 2.204, "formation_energy_ev_per_atom": -3.478, "static_dielectric_constant": 21.468, "refractive_index": 2.147, "tauc_gap_ev": 4.859, "bulk_modulus_gpa": 116.172, "shear_modulus_gpa": 46.944, "electronic_dielectric_constant": 4.447, "hse06_gap_between_levels_at_gamma_ev": 4.768, "failures": [], "structure_from_the_learned_potential": {"cubic_cell_side_angstrom": 11.185, "positions_angstrom": {"La": [[9.741, 8.461, 6.499], [9.191, 7.825, 10.192], [3.42, 10.033, 2.999], [10.33, 9.272, 2.345], [2.004, 6.602, 8.231], [3.968, 1.07, 5.925], [4.508, 0.736, 9.985], [6.345, 8.388, 1.332]], "O": [[6.968, 7.411, 10.583], [2.97, 4.019, 10.044], [4.06, 5.798, 3.921], [8.466, 10.377, 5.582], [9.022, 4.247, 1.037], [4.003, 6.951, 9.806], [2.464, 1.834, 11.077], [7.637, 0.047, 3.438], [10.757, 0.919, 5.73], [5.556, 2.953, 9.439], [5.469, 10.37, 5.369], [2.95, 1.71, 8.137], [5.74, 3.375, 2.742], [8.522, 1.503, 7.12], [4.973, 7.876, 7.088], [7.895, 2.325, 2.15], [5.794, 5.65, 8.636], [9.762, 2.939, 4.303], [10.148, 5.659, 10.057], [10.822, 2.511, 8.421], [0.939, 2.073, 2.104], [1.738, 8.114, 2.739], [6.782, 1.957, 4.736], [2.592, 9.509, 8.873], [3.875, 5.079, 0.945], [5.783, 0.893, 7.864], [0.719, 0.512, 9.529], [0.811, 4.35, 5.728], [1.056, 4.597, 8.45], [7.808, 1.267, 9.873], [1.138, 10.743, 2.392], [2.301, 10.946, 4.83], [10.945, 9.952, 11.093], [6.96, 6.211, 2.216], [2.497, 4.137, 2.909], [10.942, 8.073, 8.683], [3.905, 7.962, 1.27], [4.415, 1.092, 3.464], [3.236, 5.852, 6.256], [9.412, 10.441, 8.977], [5.71, 7.911, 3.992], [6.313, 5.847, 5.565], [6.418, 4.446, 0.216], [2.063, 2.406, 4.819], [8.206, 4.0, 8.746], [10.139, 1.198, 0.515], [5.042, 9.37, 10.07], [3.183, 8.353, 5.002], [2.828, 10.395, 0.317], [5.748, 10.218, 2.644], [10.086, 0.687, 3.236], [7.844, 4.73, 3.909], [4.189, 3.499, 5.456], [9.454, 5.242, 6.729], [1.372, 5.698, 1.024], [7.831, 7.322, 8.113], [1.539, 8.012, 10.485], [7.609, 8.063, 5.504], [11.088, 9.048, 4.525], [8.058, 8.462, 3.023], [5.614, 1.058, 0.861], [10.062, 7.09, 1.133], [9.53, 6.682, 4.378], [0.288, 10.183, 7.416], [0.703, 7.273, 6.354], [10.801, 4.522, 2.628], [1.392, 6.046, 4.036], [8.236, 9.924, 0.435], [0.364, 3.627, 11.171], [6.623, 3.528, 6.813]], "Ta": [[4.575, 7.038, 5.466], [6.896, 9.687, 4.483], [0.743, 9.677, 9.213], [2.524, 4.321, 4.82], [9.02, 0.078, 10.639], [3.267, 8.661, 10.737], [6.968, 2.254, 8.272], [7.219, 4.263, 1.828], [7.636, 6.758, 4.037], [10.679, 5.337, 0.763], [1.362, 7.857, 4.686], [6.098, 1.139, 2.638]], "Zr": [[1.65, 2.639, 9.182], [2.881, 6.32, 2.301], [0.882, 0.937, 4.101], [4.806, 4.782, 10.256], [8.732, 1.123, 4.875], [2.193, 3.671, 0.944], [10.219, 4.42, 8.427], [9.983, 2.568, 2.184], [1.038, 0.502, 0.618], [5.826, 7.725, 8.959], [10.407, 4.818, 4.652], [10.36, 0.722, 7.645], [6.045, 3.791, 4.772], [7.4, 5.387, 7.447]]}}, "structure_relaxed_by_dft": {"cubic_cell_side_angstrom": 11.131, "positions_angstrom": {"La": [[9.657, 8.498, 6.523], [9.137, 7.707, 10.094], [3.392, 9.974, 3.061], [10.327, 9.019, 2.333], [2.15, 6.706, 8.193], [3.94, 1.059, 5.98], [4.527, 0.765, 9.953], [6.285, 8.382, 1.297]], "O": [[6.902, 7.286, 10.55], [3.07, 3.896, 10.1], [4.059, 5.737, 3.936], [8.322, 10.362, 5.597], [8.997, 4.167, 0.926], [4.002, 6.92, 9.855], [2.489, 1.744, 11.071], [7.549, 0.094, 3.442], [10.652, 0.835, 5.709], [5.658, 2.98, 9.409], [5.351, 10.302, 5.336], [2.97, 1.648, 8.184], [5.713, 3.436, 2.726], [8.507, 1.549, 7.031], [4.739, 7.758, 7.13], [7.849, 2.34, 2.187], [5.775, 5.648, 8.587], [9.745, 2.913, 4.286], [10.235, 5.554, 9.802], [10.919, 2.592, 8.153], [0.969, 2.027, 2.143], [1.532, 7.968, 2.733], [6.673, 1.999, 4.702], [2.597, 9.461, 8.888], [3.894, 5.051, 1.027], [5.831, 0.896, 7.842], [0.596, 0.558, 9.527], [0.559, 4.381, 5.879], [1.263, 4.64, 8.452], [7.965, 1.301, 9.757], [1.103, 10.637, 2.431], [2.284, 10.893, 4.877], [10.849, 9.867, 11.027], [6.913, 6.205, 2.221], [2.486, 4.063, 2.999], [10.94, 8.038, 8.638], [3.835, 7.919, 1.375], [4.321, 1.142, 3.442], [3.142, 5.795, 6.21], [9.382, 10.299, 8.877], [5.636, 7.91, 3.986], [6.277, 5.851, 5.509], [6.448, 4.453, 0.212], [1.886, 2.414, 4.973], [8.411, 4.019, 8.474], [10.096, 1.126, 0.586], [5.042, 9.324, 10.108], [3.104, 8.276, 4.947], [2.817, 10.339, 0.409], [5.681, 10.219, 2.615], [10.001, 0.654, 3.24], [7.906, 4.737, 3.9], [4.098, 3.469, 5.476], [9.302, 5.488, 6.443], [1.382, 5.557, 1.003], [7.755, 7.385, 8.065], [1.525, 7.982, 10.494], [7.578, 8.026, 5.463], [11.028, 9.074, 4.572], [7.957, 8.508, 2.993], [5.614, 1.164, 0.848], [10.021, 6.936, 1.001], [9.563, 6.785, 4.048], [0.344, 10.176, 7.394], [0.622, 7.196, 6.357], [10.746, 4.446, 2.524], [1.311, 5.921, 4.083], [8.151, 9.815, 0.351], [0.452, 3.468, 11.06], [6.566, 3.555, 6.772]], "Ta": [[4.545, 6.997, 5.414], [6.827, 9.67, 4.459], [0.729, 9.639, 9.191], [2.386, 4.266, 4.91], [9.054, 0.005, 10.575], [3.249, 8.623, 10.774], [7.014, 2.278, 8.23], [7.231, 4.266, 1.829], [7.643, 6.755, 3.991], [10.653, 5.186, 0.545], [1.277, 7.791, 4.701], [6.03, 1.181, 2.652]], "Zr": [[1.648, 2.654, 9.199], [2.825, 6.229, 2.332], [0.822, 0.877, 4.124], [4.833, 4.797, 10.246], [8.657, 1.158, 4.858], [2.262, 3.576, 1.011], [10.45, 4.511, 7.899], [9.932, 2.516, 2.183], [1.034, 0.492, 0.677], [5.815, 7.716, 8.918], [10.287, 4.862, 4.477], [10.315, 0.751, 7.632], [5.919, 3.834, 4.757], [7.407, 5.375, 7.387]]}}, "run_times": ["melt and quench on the learned potential PET-MAD-S 1.6 (with VASP's single points, to correct its pressure), 6 runs (97 to 104 atoms): 7,398 to 8,579 s each on 4 vCPUs (AMD EPYC).", "r²SCAN+rVV10 relaxation in VASP, 6 runs (97 to 104 atoms): 516 to 4,417 s each on 16 vCPUs (AMD EPYC, Intel Xeon).", "r²SCAN response to a field in VASP, 4 runs (97 to 104 atoms): 2,775 to 4,566 s each on 16 vCPUs (AMD EPYC).", "r²SCAN+rVV10 force constants in VASP, 4 runs (97 to 104 atoms): 819 to 2,393 s each on 16 vCPUs (AMD EPYC).", "r²SCAN+rVV10 elastic constants in VASP, 6 runs (97 to 104 atoms): 1,189 to 4,256 s each on 16 vCPUs (AMD EPYC, Intel Xeon).", "HSE06 levels in VASP, 4 runs (97 to 104 atoms): 503 to 779 s each on 16 vCPUs (AMD EPYC).", "r²SCAN optical spectrum in VASP, 4 runs (97 to 104 atoms): 961 to 1,886 s each on 16 vCPUs (AMD EPYC)."]}